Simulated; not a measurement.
{"step": "SiH3SiH2* → SiH3* + SiH2*", "covered_by": "F*, 14 in the cell, or 14.4 a nm²", "face": "CsCl-type RuSi(110)", "about": "Part of a network of reactions for the thermal atomic layer deposition of RuSi on itself. The slab was cut from the crystal at rev-vdW-DF2's lattice (a = 2.931 Å), and is 6.3 Å thick, with its lowest 50% of atoms held and Ru and Si outermost. In rev-vdW-DF2 it had the lowest surface energy of 8 endings of 5 low-index faces that aren't polar, each in its smallest cell, at chemical potentials midway between those of the film's equilibria with its two neighbouring solids. In rev-vdW-DF2's tests of this slab with Cl, CO and an adatom, a finer k-mesh than the energies' moved an energy of adsorption by up to 0.03 eV (1.5%), a wider cell (where the site was the same) by 0.02 eV (1.1%), and more held layers by 0.04 eV (2.2%), where the percentages are of those energies' mean size. The film is taken to be this form of the crystal, though it may grow in another, or be amorphous.", "method": "Plane-wave PAW DFT in our DFT code. rev-vdW-DF2 made the structures and vibrations, from starts that learned potentials proposed, and r²SCAN+rVV10, optB88-vdW and RPBE are single points on those structures. optB88-vdW is close kin to rev-vdW-DF2, so their agreement shows little. RPBE has no dispersion, so it binds large fragments too weakly, to the slab and to each other. A star marks what is adsorbed. Energies are electronic, with no zero-point energy unless they say so. PET-MAD ran with D3 dispersion. The slab is Ru32Si32, with its lowest 32 atoms held, in a cell of 0.97 nm² by 25 Å, with a dipole correction. Its k-mesh is 2×2 shifted for structures and 3×3 for energies, which are extrapolated from a Gaussian smearing of 0.2 eV. Each energy had a search for lower electronic states. rev-vdW-DF2's also tested for a magnet, and the other methods have spin only where it found one. In a bond or a structure the slab's atoms are marked (s) and the layer's (l), and z is from the slab's highest atom under the layer alone. Atoms count as bonded within 1.22 times the sum of their covalent radii plus 0.1 Å, and hollows of different stacking aren't told apart. Wavenumbers are with the slab held still, so by the reduced mass the stretch of a bond to one of its atoms is too low, by up to about half where that atom is much the lighter. The layer is held still too, so the stretch of a heavy atom's bond to one of its light atoms can be several times too low. The layer's copies are spectators, and whatever the equation names is added to them. Every structure has that same count, which stay whole on the slab but are arranged anew, and its energy is taken against the layer alone, as its own search arranged it, which needn't be the lowest way. What is added can squeeze the spectators into the rest of a small cell, which can cost more than on a wide face at this coverage. Only a metal atom that is added, bare or in a complex, may bond to spectators, and not if one of its ligands is their like. Any other bond to one counts as another species, and so as another step. Whether such a layer would form, or last at a process's temperature, isn't tested here. Each reactant and product is at its lowest found, in a cell of its own with the whole layer.", "the_layer_alone_in_rev-vdW-DF2": {"copies_by_their_bonds": {"F to 1 Si": 8, "F to 1 Ru and 1 Si": 6}, "it_rebuilds_the_face": "It moves atoms of the slab by up to about 1.8 Å."}, "search": "The learned potential PET-MAD began 36 scans and 80 guesses with the bonds half made, tried tops in 64 further arrangements of the spectators, and refined the lowest.", "known_errors": ["Against 15 barriers of small molecules on Ru, Rh, Ir and NiAl, derived from measurements (three are those of functionals that match molecular beams, one of them RPBE), the mean absolute error was 0.41 eV (46% of the mean size) in rev-vdW-DF2, 0.50 (55%) in r²SCAN+rVV10, 0.35 (39%) in optB88-vdW and 0.16 (18%) in RPBE. On average rev-vdW-DF2 put the 7 from the gas 0.56 eV (77%) too low, the 5 splittings on the surface 0.29 eV (31%) too low and the 3 recombinations 0.28 eV (22%) too high. In rev-vdW-DF2, 29 differences between them of over 0.2 eV (0.87 on average) were 58% off, and 86% had the right sign. So rev-vdW-DF2 missed our pass mark (0.2 eV and 25%, with differences under 50% off and 85% right in sign). RPBE met it. Trends between faces are barely tested. No measured case had a halogen, a precursor or a large ligand, or was on Mo or a silicide.", "That check is of clean faces. Among spectators only two values were checked, water's binding among O on Ru and CO's barrier to burning among O on Rh (with 0.44 of a layer, against the measured 0.5), and the mean absolute error was 0.18 eV (20% of the mean size) in rev-vdW-DF2, 0.33 (37%) in r²SCAN+rVV10, 0.18 (21%) in optB88-vdW and 0.27 (30%) in RPBE. These are too few for a pass.", "A lower arrangement may exist. A fragment that is no step's reactant has seldom had such a start.", "Of 161 random states and tops on covered faces, a search twice as long from another seed found one lower by over 0.1 eV for 29 (18%), by 1.12 eV at most, and only a higher one for 25. It found one for 1 of the 2 that had none.", "In 14 random cases with no spin in the narrower cells, VASP's r²SCAN+rVV10 gave the saddles' heights over their two ends within 0.008 eV of this program's on average (1.0% of their mean size), and 0.04 eV at worst."], "outcome": "Its barrier is unknown, which doesn't show that the step is slow. The search with the potential found no path from these reactants to these products. That may mean that the layer leaves it no room or reacts with it, or only that the search failed.", "doubts": ["Some of these results are doubtful; see the notes after them."], "notes_on_the_results": {"doubts": ["SiH3SiH2*, with the layer, moves an atom of the slab by about 2.36 Å, so it doesn't simply lie on the face as that was cut.", "In rev-vdW-DF2 1 of 3 starts of SiH3SiH2* didn't stay as they were. The lowest of those moved an atom of the surface by 2.6 Å, 0.65 eV above the given state.", "SiH3SiH2* on the clean face is 0.63 eV higher in rev-vdW-DF2 in the lowest pose found with no bond past the usual limit.", "In rev-vdW-DF2 1 of 6 starts of SiH3SiH2* on the clean face didn't stay as they were. The lowest of those became SiH2SiH2* + H*, 0.37 eV above the given state, which may be short-lived.", "SiH2*, with the layer, moves an atom of the slab by about 2.21 Å, so it doesn't simply lie on the face as that was cut.", "In rev-vdW-DF2 1 of 3 starts of SiH2* didn't stay as they were. The lowest of those bonded to a spectator, or changed or pushed off one, 0.16 eV below the given state, which may be short-lived."]}, "run_times": ["a search for a fragment's layers with the learned potential PET-MAD (84 atoms): 1,757 s on 16 vCPUs (AMD EPYC).", "anneals by molecular dynamics, and relaxations with a learned potential, and not DFT (78 atoms): 114 s on one shared H100.", "relaxations with a learned potential, and not DFT (78 atoms): 2 s on one shared H100.", "rev-vdW-DF2 relaxation of a slab in our DFT code, 4 runs (78 atoms): 73 to 184 s each on 16 vCPUs (AMD EPYC, Intel Xeon).", "rev-vdW-DF2 single point on a slab in our DFT code, with a search for lower electronic states (78 atoms): 235 s on 16 vCPUs (AMD EPYC).", "a search for a fragment's poses with the learned potential PET-MAD (71 atoms): 102 s on 16 vCPUs (AMD EPYC).", "a search for a step's saddles with the learned potential PET-MAD, 2 runs (71 to 85 atoms): 536 to 1,648 s each on 16 vCPUs (AMD EPYC, Intel Xeon).", "a search for a fragment's poses among spectators with the learned potential PET-MAD (85 atoms): 868 s on 16 vCPUs (AMD EPYC)."]}